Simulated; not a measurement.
{"formula": "RhV2Se4", "space_group": "C2/m", "property": "magnetic ordering temperature, exchange couplings and magnons", "method": {"name": "r²SCAN linear response, with a classical Monte Carlo", "program": "The DFT code and UppASD 6.0.2"}, "notes": ["The spins are turned slightly, with all the electrons free to relax, and the energy is mapped on E = −Σ J e·e over pairs of unit vectors, so a positive J favours parallel spins.", "The response is on a k-mesh of 336 points, with 152 empty bands and a smearing of 0.1 eV.", "The model leaves out anisotropy, which can hold a collinear order against a small gain.", "The Curie–Weiss temperature is much rougher than an ordering temperature, and can have the wrong sign where couplings compete.", "A coupling's neighbours are the number of such pairs that an atom of its first site has, on average.", "The remaining notes are on the crystal's structure and ground state.", "Without a U, r²SCAN can turn an insulating sulfide or selenide with moments into a metal, as r²SCAN did GaV₄S₈ in our tests, though most such metals had no gap in HSE06 either.", "r²SCAN can give a metal moments that are too large, or that the real one lacks, and can choose the wrong order."], "caution": "Some of these results are doubtful; see the notes after them.", "values": {"neel_temperature_K": null, "mean_field_temperature_K": null, "curie_weiss_temperature_K": -37, "model_keeps_the_order": false, "magnon_bandwidth_meV": null, "mean_spins_with_what_they_induce_μB": {"V": 2.09}, "chief_couplings": [{"pair": "V–V", "distance_Å": 3.17, "neighbours": 1, "spins": "parallel", "J_meV": 43.1}, {"pair": "V–V", "distance_Å": 3.17, "neighbours": 1, "spins": "opposed", "J_meV": -33.7}, {"pair": "V–V", "distance_Å": 3.59, "neighbours": 2, "spins": "opposed", "J_meV": -16.0}, {"pair": "V–V", "distance_Å": 4.11, "neighbours": 1, "spins": "parallel", "J_meV": 10.9}, {"pair": "V–V", "distance_Å": 4.11, "neighbours": 1, "spins": "opposed", "J_meV": -4.3}, {"pair": "V–V", "distance_Å": 5.54, "neighbours": 1, "spins": "opposed", "J_meV": -3.3}, {"pair": "V–V", "distance_Å": 5.99, "neighbours": 1, "spins": "parallel", "J_meV": 5.3}, {"pair": "V–V", "distance_Å": 5.99, "neighbours": 1, "spins": "opposed", "J_meV": -0.8}, {"pair": "V–V", "distance_Å": 6.98, "neighbours": 2, "spins": "opposed", "J_meV": -1.6}, {"pair": "V–V", "distance_Å": 6.98, "neighbours": 2, "spins": "parallel", "J_meV": 1.2}, {"pair": "V–V", "distance_Å": 8.95, "neighbours": 1, "spins": "parallel", "J_meV": 4.0}, {"pair": "V–V", "distance_Å": 8.95, "neighbours": 1, "spins": "parallel", "J_meV": 2.7}]}, "structure": {"cell": {"a": 12.921, "b": 3.592, "c": 6.288, "beta": 116.13}, "sites": [["Rh", "2a", 0, 0, 0], ["V", "4i", 0.2613, 0, 0.3037], ["Se", "4i", 0.1099, 0, 0.4436], ["Se", "4i", 0.365, 0, 0.0223]], "relaxed_in": "r²SCAN", "starting_structure": "a calculated one, made by putting other elements into a structure from the Materials Project or the Crystallography Open Database and relaxing it with the learned potential PET-OMat"}, "ground_state": {"method": "r²SCAN", "program": "dft", "energy_above_hull_meV_per_atom": 42, "magnetic_order": "antiferromagnetic"}, "notes_on_the_results": {"notes": ["In this calculation it is a metal.", "All of one atom's couplings add up to: V +140 meV. In such a sum each counts as positive where it favours this order. The model fades them out between 7 and 14 Å, and each sum is of the faded ones, though the chief couplings are given whole. Pairs that the crystal's symmetry relates have different couplings in this order, which no Heisenberg model on a rigid lattice would give. One cause may be that the order strains the cell, so that the pairs' lengths differ from those listed by up to 0.08 Å. The couplings are therefore averaged for all but the magnons, and then add up to: V +38.5 meV. In the model, parallel spins lie 24 meV per spin above this order, with the structure held.", "Cooled in UppASD, the model ends in a spiral or canted state, 1.2 meV per spin below this order. That gain is 5.8% of the cooled state's energy. In that state the V–V pairs at 3.17 Å that are opposed in this order have a mean cosine of −0.53, and the V–V pairs at 6.29 Å that are parallel in this order have a mean cosine of −0.22.", "In a classical Monte Carlo (UppASD) the cooled state orders at 54 K, against 158 K in mean field. Since that state isn't the collinear order that was calculated, neither of its temperatures is given as a value. Couplings from small turns may not hold so far from the calculated order, so they suggest only that turning some spins would lower it.", "The remaining notes are on the crystal's structure and ground state.", "In its magnetic order, a distortion strains the crystal by up to 0.3% and shifts atoms by up to 0.04 Å, which is averaged out in the structure that is given."]}, "run_times": {"this_property": ["r²SCAN single point (14 atoms, 64 k-points, spin-polarised, light settings): 9 s on 16 vCPUs (AMD EPYC).", "r²SCAN single point with exchange couplings (14 atoms, 336 k-points, spin-polarised): 62 min on 32 vCPUs (AMD EPYC).", "UppASD, classical Heisenberg Monte Carlo temperature scan with the model's ground state and spin waves (4 spins and 356 couplings per cell, supercells of some thousands of spins): 2.1 min on 16 vCPUs (AMD EPYC).", "Together these used 34 vCPU-hours."]}}